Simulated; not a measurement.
{"formula": "Mn(BH4)2", "space_group": "I4_1/acd", "property": "relaxed structure and formation energy", "method": {"name": "r²SCAN", "program": "dft", "known_error": "On compounds other than oxides and halides in our tests, it missed measured formation enthalpies by 0.06 eV per atom and volumes by 1.6% on average. Its competing phases and elements may have used any of our builds. Put on one zero, their energies agreed within 0.13 meV per atom in nine of ten, but about one magnetic run in fifty ended in another state."}, "notes": ["The hull is built from a list of measured and predicted phases of these elements, in the same method. Most of those were relaxed by a learned potential and then loosely by DFT, which in a few left the potential's cell as it was.", "In our tests the cohesive energies of 22 transition metals missed by 0.4 eV per atom on average, and a compound carries its elements' errors in proportion.", "The formation energy leaves out zero-point energy, which matters with so much hydrogen.", "A label such as H1 counts that element's sites, in the structure's order.", "The measured crystal that matches it was made under high pressure, and may be only metastable at normal pressure.", "Through its 8 H, Mn shares edges with 4 B. Through its 4 H, B shares edges with 2 Mn.", "r²SCAN can choose the wrong magnetic order, or give one to a crystal that really has none."], "caution": "Some of these results are doubtful; see the notes after them.", "structure": {"origin_choice": 2, "cell": {"a": 7.534, "c": 12.436}, "sites": [["Mn", "8b", 0, 0.25, 0.125], ["B", "16e", 0.0352, 0, 0.25], ["H", "32g", 0.0611, 0.0038, 0.8294], ["H", "32g", 0.1197, 0.1184, 0.9954]], "relaxed_in": "r²SCAN", "before_relaxation": {"source": "a measured one from the Crystallography Open Database", "space_group": "I4_1/acd", "origin_choice": 2, "cell": {"a": 7.853, "c": 12.145}, "sites": [["Mn", "8b", 0, 0.25, 0.125], ["B", "16e", 0.0197, 0, 0.25], ["H", "32g", 0.0833, 0.0173, 0.8295], ["H", "32g", 0.1122, 0.1253, 0.9989]]}}, "values": {"formation_energy_eV_per_atom": -0.118, "energy_above_hull_meV_per_atom": 2, "cohesive_energy_eV_per_atom": 3.24, "band_gap_eV": 3.52, "gap_is_direct": false, "least_direct_gap_eV": 3.55, "density_g_per_cm3": 1.59, "volume_Å3_per_atom": 8.02, "magnetic_order": "antiferromagnetic", "kind_of_order_is_decided_in_this_method": true, "net_moment_μB_per_formula_unit": 0.0, "dimensions_of_bonding": 3, "is_polar": false, "nearest_neighbours_Å": {"B–H": 1.22, "Mn–H": 2.05}, "neighbours": {"Mn": "8 H (4 at 2.05 and 4 at 2.10 Å)", "B": "4 H (2 at 1.22 and 2 at 1.23 Å)", "H1": "1 B at 1.23 Å and 1 Mn at 2.05 Å", "H2": "1 B at 1.22 Å and 1 Mn at 2.10 Å"}, "lowest_mixture_of_other_formulas": [{"formula": "H2", "share_of_atoms": 0.628}, {"formula": "MnB12H12", "space_group": "C2/c", "share_of_atoms": 0.207, "formation_energy_eV_per_atom": -0.204, "structure_is_by_analogy": true}, {"formula": "MnB", "space_group": "Pnma", "share_of_atoms": 0.165, "formation_energy_eV_per_atom": -0.468, "structure_is_from": "the Materials Project"}], "energy_above_that_mixture_meV_per_atom": 2}, "measured": ["Measured at 295 K: a = 7.853 Å and c = 12.145 Å (Tumanov et al., Chemistry of Materials, 2015; COD 4002642). That crystal was made under high pressure. The relaxed volume is 5.8% smaller. In the measured cell, the relaxed fractional coordinates put every atom but H within 0.13 Å of its measured place, and every H within 0.21 Å. A measured place of H is often rough, above all where it was found with X-rays, which hardly see H and put it too near the atom that it is bonded to.", "Measured: volume 8.51 Å³/atom (295 K, diffraction)."], "notes_on_the_results": {"notes": ["DFT reaches this structure both by itself and after a learned potential has taken the relaxation's first steps. No distortion of lower symmetry was looked for, except any that an order of spins or orbitals brings, so the crystal may be unstable against one.", "Its volume ends 6% smaller than in the measured structure from which it began, which is beyond the usual error.", "The formation energy is relative to antiferromagnetic δ-Mn (lower in r²SCAN than its usual form), α-rhombohedral B and H₂ molecules.", "Another structure of this formula, a measured one (COD 4002641) in space group P-4n2, lies 3 meV per atom above the crystal, which counts as a tie, and its volume is about 3% larger.", "The relaxed crystal is itself among the listed phases, one from the Materials Project, and the Materials Project or the COD lists a sample in its space group.", "The band gap is indirect, from Γ to a point near k = (0.25, 0.25, 0). At their nearest, the two edges' k-points lie 0.30 Å⁻¹ apart. The least direct gap lies at a point near k = (0.11, 0.11, 0). Here k is in the reciprocal axes of the conventional cell.", "Without a U, the gap in r²SCAN of a compound with moments on an open d shell can be several times too narrow."]}, "run_times": {"relaxation_and_ground_state": ["The learned potential PET-OMat, first guess at the structure, which DFT may not use (44 atoms): 11 s on 4 vCPUs (Intel Xeon).", "r²SCAN single point, 6 runs (44 atoms, spin-polarised): from 10 s (3×3×3 k-mesh) to 14 s (3×3×3 k-mesh, light settings) on 4 vCPUs (AMD EPYC), summing to 73 s.", "r²SCAN single point, 8 runs (spin-polarised): from 6 s (44 atoms, 3×3×3 k-mesh, light settings) to 15 s (44 atoms, 5×5×5 k-mesh) on 16 vCPUs (AMD EPYC), summing to 80 s.", "r²SCAN relaxation, 2 runs (44 atoms, spin-polarised): 9 s (16 k-points, 6 steps) and 11 s (3×3×3 k-mesh, 8 steps) on 16 vCPUs (AMD EPYC).", "r²SCAN single point with band energies, 2 runs (44 atoms, 5×5×5 k-mesh, spin-polarised): 18 s (bands at 17 k-points) and 23 s (bands at 29 k-points) on 16 vCPUs (AMD EPYC).", "Together these used 43 vCPU-minutes."]}}